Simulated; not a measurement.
{"material": "rutile TiO₂ with 2 Sc for Ti and 1 O vacancy in 8 formula units, in the lowest arrangement found, as a (101) film clamped to the lattice of IrO₂", "wanted": "its permittivity, soft modes and gap, as a capacitor's dielectric", "series": ["rutile TiO₂ with 2 M for Ti and 1 O vacancy in 8 formula units, in the lowest arrangement found, as a (101) film clamped to the lattice of IrO₂: M changes", "rutile TiO₂ with 2 Sc for Ti and 1 O vacancy in 8 formula units, in the lowest arrangement found, as a (hkl) film clamped to the lattice of IrO₂: the film's plane changes", "rutile TiO₂ with 2 Sc for Ti and 1 O vacancy in 8 formula units, in the lowest arrangement found, as a (101) film clamped to the lattice of an electrode: the electrode changes"], "method": "Plane-wave PAW DFT in VASP 6.6.1 (a patched build, r10), at 0 K and without spin, in a neutral periodic cell, Ti₆Sc₂O₁₅. It has a cutoff of 600 eV, mostly the GW potentials, a correction for Pulay stress, and 16 k-points, moved a quarter of a step off Γ. The learned potential PET-MAD relaxed all 16 distinct arrangements of the added and missing atoms, and the film keeps the stress-free cell's. It then searched for distortions from 33 shaken starts, and PBEsol relaxed its lowest minimum. The arrangements had two searches, of which the second and longer favoured symmetric ones, and replaced the first only if PBEsol put it 3 meV per formula unit lower. As the cell repeats, its added Sc atoms form endless sheets of sites under 4.7 Å apart. Each functional relaxed the atoms and the lattice itself, and went on downhill wherever a vibration at Γ was unstable, alone or with a strain, whose stiffness was taken from the learned potential. So only distortions with this cell's period were tried. The film is a bulk cell with no surfaces, which can stretch and shear out of its plane. Its strain is counted from the stress-free cell's lattice in the same functional, with the shear that its dopants' order gives it, and is positive in tension. The electrode gives only its lattice, which is relaxed in that functional without spin. The misfit is between the two crystals' lattices, each averaged to its ideal phase's symmetry. Force constants are by central differences: along all 66 directions in PBEsol, and along the soft and polar ones (12 in r²SCAN+rVV10 and 16 in the LDA) in the others, with PBEsol's between the rest. Optical permittivities and Born charges are by perturbation theory, which VASP doesn't have for meta-GGAs. So each permittivity that is labelled r²SCAN+rVV10 has that functional's structure and forces, but PBEsol's optical part and Born charges on that structure. For fields of 1 MV/cm, the atoms are relaxed at fixed strain under the field's forces on their zero-field Born charges, with the symmetry that the field leaves. Gaps are on a finer mesh through Γ. A hybrid's is for the r²SCAN+rVV10 structure, as PBEsol's gap there plus the hybrid's change from it on a coarse mesh. The dielectric-dependent hybrid is PBE0 with its share of exact exchange set to 1 over PBEsol's mean optical permittivity there.", "definitions": "Permittivities are relative and at fixed strain, for one domain with classical ions at 0 K, and have no part from moving walls, hopping defects or carriers. a, b and c are the conventional axes of the ideal rutile structure, as this cell deforms them. Where it shears them, values along a, b and c are along the three perpendicular directions that lie nearest to them. A mean is a third of the trace. A numerical range is for every force constant being 0.1 eV/Å² stiffer or softer, and a permittivity is given as over a value where a direction that carries a dipole is too flat to resolve. The permittivity between two fields is the change in electric displacement over the change in field, each applied to the relaxed cell. An axis's soft mode is the lowest transverse vibration that gives at least a tenth of the ions' permittivity along it, or else the one that gives most. Where several give about a tenth, a slight change in the forces can change which that is. Even with no strain, a film's plane can split equal vibrations, and so their share. A negative frequency is an imaginary one. A polar distortion is one that allows a polarisation which the ions on their ideal sites wouldn't, and may be only a dopant's off-centring. Shifts are from the nearest ideal sites, less the anions' mean shift. Their polarisation has no part from the electrons, and includes that of the atoms that move around a dopant or vacancy, which isn't ferroelectricity. Space groups hold within 0.012 Å, and coordinations are Hoppe's effective ones. A cell's framework is the bonds of the cations on Ti's sites, up to 1.3 times each one's mean length. The cell counts as its phase while it keeps most of the ideal framework's bonds, gains few others, and keeps roughly its shape, so it may be tilted, distorted, or rebuilt around a dopant.", "known_errors": ["Against measurements, where the first method is judged by marks that were set beforehand. In these checks alone, a cell with any polar distortion counts as having a 1/ε of 0, since none of the measured crystals is ferroelectric.", "1/ε of rutile, anatase, SnO₂ and GeO₂ at room temperature, in r²SCAN+rVV10, PBEsol and the LDA: 7 values are off by a mean 27%, 31% and 21%, or with signs −23%, −31% and −19% (mark 20%). That misses.", "1/ε of rutile, titanates and BaZrO₃ under 50 K, in r²SCAN+rVV10, PBEsol and the LDA: 6 values are off by a mean 32%, 49% and 31%, or with signs −27%, −49% and −2.7% (mark 20%). That misses.", "1/ε between undoped oxides or their axes, in r²SCAN+rVV10, PBEsol and the LDA: 20 changes are off by 23%, 24% and 26% of their mean size (mark 50%); the sign is right in 20, 20 and 20 of 20 (mark 80%). That passes. Scored again afterwards, with each polar cell's own permittivity: 20 changes are off by 24%, 26% and 26% of their mean size; the sign is right in 20, 19 and 20 of 20.", "1/ε with doping or alloying, in rutile, perovskites and MgO, where Al in rutile has only a sign, in r²SCAN+rVV10, PBEsol and the LDA: 7 changes are off by 132%, 122% and 136% of their mean size (mark 50%); the sign is right in 8, 5 and 7 of 10 (mark 80%). That misses. Scored again afterwards, with each polar cell's own permittivity: 7 changes are off by 62%, 72% and 63% of their mean size; the sign is right in 8, 6 and 7 of 10.", "Anatase's soft mode under strain, with no measurement on strained rutile, in r²SCAN+rVV10, PBEsol and the LDA: 3 changes are off by 113%, 121% and 62% of their mean size (mark 50%); the sign is right in 3, 3 and 3 of 3 (mark 100%). That misses.", "SrTiO₃'s permittivity between ±1 MV/cm at room temperature, from a fit that is probably extrapolated, and which of two directions in rutile a field lowers more, in r²SCAN+rVV10, PBEsol and the LDA: 1 value is off by 39%, 54% and 17%, or with signs 39%, 54% and 17% (mark 30%); the sign is right in 1, 1 and 1 of 1 (mark 100%). That misses.", "Undoped oxides' soft modes at room temperature, in r²SCAN+rVV10, PBEsol and the LDA: 11 values are off by a mean 17%, 27% and 15%, or with signs −14%, −27% and −9% (mark 15%). That misses.", "Lattice constants from rutile to RuO₂, IrO₂ and SnO₂, in r²SCAN+rVV10, PBEsol and the LDA: 6 changes are off by 10%, 17% and 16% of their mean size (mark 20%); the sign is right in 6, 6 and 6 of 6 (mark 100%). That passes.", "Undoped oxides' lattice constants at room temperature, in r²SCAN+rVV10, PBEsol and the LDA: 12 values are off by a mean 0.2%, 0.3% and 1.2%, or with signs −0.2%, −0.3% and −1.2% (mark 0.5%). That passes.", "Undoped oxides' optical permittivity, which for the first method is PBEsol's on its structure, in r²SCAN+rVV10, PBEsol and the LDA: 7 values are off by a mean 15%, 16% and 15%, or with signs 15%, 16% and 15% (mark 10%). That misses.", "Undoped oxides' gaps, mostly optical ones, in HSE06, the dielectric-dependent hybrid, r²SCAN+rVV10, PBEsol and the LDA: 18 values are off by a mean 8%, 6%, 29%, 42% and 40%, or with signs −2.6%, 3.0%, −29%, −42% and −40% (mark 10%); 11 changes are off by 38%, 20%, 38%, 48% and 43% of their mean size (mark 50%); the sign is right in 10, 11, 10, 9 and 10 of 11 (mark 80%). That passes.", "Undoped rutile TiO₂ is much too soft here. Its permittivity in r²SCAN+rVV10 is about 270 along a and 440 along c, against a measured 90 and 167 at room temperature, and 115 and 251 at 4 K (Samara and Peercy). So it probably turns polar too readily with strain or dopants. In PBEsol even the stress-free crystal distorts, by its vibration at (½, ½, ¼), which the real one doesn't.", "A ferroelectric cell's permittivity is that of one frozen domain. So a dopant or strain that makes it more polar can lower it here, and yet raise it at room temperature, by bringing the Curie point nearer. No such permittivity has a check against measurements.", "A finer k-mesh moved a soft mode's force constant by up to 0.1 eV/Å² in rutile, anatase and SrTiO₃, which is about 3% of a permittivity of 100, and 30% of one of 1,000. Equivalent axes can differ by as much. Four cases were repeated whole on finer meshes, which moved their gaps by under 1%.", "In the first 63 repeats in Quantum ESPRESSO, with other potentials, PBEsol's 1/ε differed by a median 3%. Soft crystals differed more: KTaO₃'s permittivity was about 330 here and 2,500 there, and BaO's 109 and 75.", "A doped cell is one arrangement, and not an average over them. So the arrangement, and the cell's shape, can decide the sign of a change, and of a trend with the share.", "The learned potential slightly favours polar forms. Of the first 135 cells that were searched again from another seed, two ended lower, by 1 and 4 meV per formula unit. "], "doubts": ["Some of these results are doubtful; see the notes after them."], "static_permittivity_normal_to_the_film": {"r²SCAN+rVV10": 42.0, "PBEsol": 44.5, "LDA": 41.5}, "static_permittivity_along_a_b_c": {"r²SCAN+rVV10": [36.6, 34.1, 39.9], "PBEsol": [37.7, 34.9, 42.4], "LDA": [37.4, 34.6, 39.3]}, "mean_static_permittivity": {"r²SCAN+rVV10": 36.9, "PBEsol": 38.3, "LDA": 37.1}, "principal_static_permittivities": {"r²SCAN+rVV10": [22.2, 38.9, 49.5], "PBEsol": [22.0, 40.9, 52.0], "LDA": [24.2, 38.5, 48.6]}, "optical_permittivity_along_a_b_c": {"PBEsol on the r²SCAN+rVV10 structure": [5.98, 5.78, 6.48], "PBEsol": [5.95, 5.74, 6.47], "LDA": [6.05, 5.84, 6.56]}, "normal to the film": {"static_permittivity's_numerical_range": {"r²SCAN+rVV10": [41.4, 42.6], "PBEsol": [43.8, 45.2], "LDA": [41.0, 42.1]}, "permittivity_between_fields_of_±1_MV_per_cm": {"r²SCAN+rVV10": 41.9, "PBEsol": 44.3, "LDA": 41.4}, "polarisation_gained_in_each_field_uC_per_cm2": {"r²SCAN+rVV10": [3.57, 3.68], "PBEsol": [3.77, 3.9], "LDA": [3.52, 3.63]}, "energy_stored_in_each_field_J_per_cm3": {"r²SCAN+rVV10": [1.77, 1.84], "PBEsol": [1.86, 1.95], "LDA": [1.75, 1.82]}}, "soft_mode_along_a_b_c_per_cm": {"r²SCAN+rVV10": [224, 224, 270], "PBEsol": [216, 216, 263], "LDA": [223, 223, 278]}, "its_share_of_the_ions'_permittivity": {"r²SCAN+rVV10": [0.19, 0.2, 0.16], "PBEsol": [0.16, 0.17, 0.16], "LDA": [0.19, 0.22, 0.13]}, "the_cell's_lowest_and_highest_optical_vibration_per_cm": {"PBEsol": [89, 840]}, "gap_eV": {"r²SCAN+rVV10": 2.7, "PBEsol": 2.33, "LDA": 2.28, "HSE06": 3.95, "dielectric-dependent hybrid": 3.88}, "dielectric-dependent_hybrid's_share_of_exact_exchange": 0.165, "space_group": {"r²SCAN+rVV10": "P1, whose arrangement is itself polar", "PBEsol": "P1, whose arrangement is itself polar", "LDA": "P1, whose arrangement is itself polar"}, "a_b_c_A": {"r²SCAN+rVV10": [4.637, 4.477, 3.077], "PBEsol": [4.643, 4.476, 3.069], "LDA": [4.604, 4.442, 3.044]}, "angles_deg": {"r²SCAN+rVV10": [90.1, 88.1, 86.7], "PBEsol": [90.1, 88.0, 86.5], "LDA": [90.1, 88.2, 86.8]}, "volume_per_formula_unit_A3": {"r²SCAN+rVV10": 31.87, "PBEsol": 31.81, "LDA": 31.06}, "mean_polar_shift_of_Ti_along_a_b_c_A": {"r²SCAN+rVV10": [0.049, 0.047, 0.001], "PBEsol": [0.052, 0.05, 0.001], "LDA": [0.044, 0.042, 0.0]}, "polarisation_of_the_ions'_shifts_by_formal_charges_uC_per_cm2": {"r²SCAN+rVV10": 7.0, "PBEsol": 7.6, "LDA": 6.0}, "as_a_film": {"normal_along_a_b_c": [0.55, -0.01, 0.84], "electrode's_a_c_A": {"r²SCAN+rVV10": [4.474, 3.161], "PBEsol": [4.472, 3.154], "LDA": [4.44, 3.14]}, "strain_of_a_c_that_sets_the_plane_percent": {"r²SCAN+rVV10": [-3.52, 3.47], "PBEsol": [-3.75, 3.66], "LDA": [-3.4, 3.85]}, "mean_stress_in_the_plane_GPa": {"r²SCAN+rVV10": -7.5, "PBEsol": -7.4, "LDA": -6.9}, "energy_over_the_stress-free_cell_meV_per_formula_unit": {"r²SCAN+rVV10": 35.8, "PBEsol": 38.2, "LDA": 30.2}}, "what_explains_them_in_r²SCAN+rVV10": {"by_element": {"Ti": {"mean_bond_A": 1.904, "shortest_bond_A": 1.76, "coordination": 5.2, "largest_shift_A": 0.39, "mean_PBEsol_born_charge_along_a_b_c_e": [5.58, 5.35, 6.18]}, "Sc": {"mean_bond_A": 2.083, "shortest_bond_A": 2.047, "coordination": 6.0, "largest_shift_A": 0.09, "mean_PBEsol_born_charge_along_a_b_c_e": [4.36, 4.17, 4.91]}, "O": {"largest_shift_A": 0.2, "mean_PBEsol_born_charge_along_a_b_c_e": [-2.81, -2.69, -3.13]}}, "framework's_bonds": {"ideal": 45, "lost": 0, "new": 0}, "cations_on_the_sites_beside_each_anion_vacancy": ["Ti Ti Ti"], "valence_edge": {"over_the_mean_potential_at_the_oxygen_cores_eV": 122.59, "elements'_shares": {"O": 0.99}}, "conduction_edge": {"over_the_mean_potential_at_the_oxygen_cores_eV": 125.28, "elements'_shares": {"Ti": 0.9, "O": 0.08}}}, "changes": {"from": "rutile TiO₂ with 2 Sc for Ti and 1 O vacancy in 8 formula units, in the lowest arrangement found, stress-free", "1000 over the mean static permittivity": {"r²SCAN+rVV10": 0.8, "PBEsol": 1.1, "LDA": 0.4, "methods_agree_on_the_sign": "too close to tell"}, "the gap, in eV": {"r²SCAN+rVV10": 0.01, "PBEsol": 0.01, "LDA": 0.02, "HSE06": 0.02, "dielectric-dependent hybrid": 0.0, "methods_agree_on_the_sign": "too close to tell"}}, "r²SCAN+rVV10_structure": {"cell_A": [[4.772, 4.601, -0.09], [4.497, -4.348, -0.09], [-4.954, -0.104, -6.057]], "fractional_positions": {"Ti": "0.3686 0.8960 0.7928; 0.0784 0.6029 0.2076; 0.8785 0.3689 0.7337; 0.2761 0.2476 0.5007; 0.6437 0.1327 0.2658; 0.8069 0.7526 0.4996", "Sc": "0.9843 0.0001 0.9981; 0.4864 0.4969 0.0003", "O": "0.3813 0.1531 0.7291; 0.3681 0.5727 0.7361; 0.0778 0.7547 0.4989; 0.1388 0.3424 0.2706; 0.1436 0.9248 0.2659; 0.1729 0.4894 0.9910; 0.8509 0.0614 0.7280; 0.8569 0.6677 0.7244; 0.5548 0.2542 0.4985; 0.9487 0.2457 0.5028; 0.6263 0.4411 0.2731; 0.3059 0.0119 0.0099; 0.6843 0.0028 0.0145; 0.6271 0.8325 0.2716; 0.7949 0.4980 0.9869"}}, "notes_on_the_results": {"doubts": ["Since the film keeps the shear of its dopants' order, lengths in its plane differ by up to 2.5% in r²SCAN+rVV10 from those of an unsheared film on that electrode, whose permittivity could differ by tens of percent."]}, "run_times": ["a search with the learned potential PET-MAD, 3 runs (12 to 23 atoms): 35 to 118 s each on 16 vCPUs (AMD EPYC, Intel Xeon).", "a search with the learned potential PET-MAD (23 atoms): 119 s on 32 vCPUs (AMD EPYC).", "PBEsol relaxation in VASP, 5 runs (12 to 23 atoms): 179 to 350 s each on 16 vCPUs (AMD EPYC).", "PBEsol forces on displaced atoms in VASP, 14 runs (23 atoms): 800 to 4,083 s each on 16 vCPUs (AMD EPYC, Intel Xeon).", "r²SCAN+rVV10 relaxation in VASP, 3 runs (12 to 23 atoms): 790 to 990 s each on 16 vCPUs (AMD EPYC, Intel Xeon).", "PBEsol permittivity and Born charges by perturbation theory in VASP, 3 runs (23 atoms): 1,112 to 1,629 s each on 16 vCPUs (AMD EPYC, Intel Xeon).", "r²SCAN+rVV10 forces on displaced atoms in VASP, 11 runs (23 atoms): 724 to 939 s each on 16 vCPUs (AMD EPYC, Intel Xeon).", "r²SCAN+rVV10 relaxation under constant forces in VASP, 2 runs (23 atoms): 1,013 to 1,058 s each on 16 vCPUs (AMD EPYC, Intel Xeon).", "r²SCAN+rVV10 levels on a fine mesh in VASP (23 atoms): 610 s on 16 vCPUs (AMD EPYC).", "PBEsol relaxation under constant forces in VASP, 2 runs (23 atoms): 298 to 332 s each on 16 vCPUs (AMD EPYC).", "PBEsol levels on a fine mesh in VASP, 3 runs (23 atoms): 229 to 296 s each on 16 vCPUs (AMD EPYC).", "LDA relaxation in VASP, 3 runs (12 to 23 atoms): 312 to 499 s each on 16 vCPUs (AMD EPYC).", "LDA forces on displaced atoms in VASP, 8 runs (23 atoms): 180 to 974 s each on 16 vCPUs (AMD EPYC, Intel Xeon).", "LDA permittivity and Born charges by perturbation theory in VASP (23 atoms): 1,054 s on 16 vCPUs (Intel Xeon).", "LDA relaxation under constant forces in VASP, 2 runs (23 atoms): 297 to 351 s each on 16 vCPUs (AMD EPYC).", "LDA levels on a fine mesh in VASP (23 atoms): 304 s on 16 vCPUs (AMD EPYC).", "HSE06 single point in VASP, 2 runs (23 atoms): 594 to 652 s each on 32 vCPUs (AMD EPYC).", "dielectric-dependent hybrid single point in VASP (23 atoms): 682 s on 32 vCPUs (AMD EPYC)."]}